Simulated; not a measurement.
{"formula": "C", "space_group": "Fd-3m", "property": "point defect", "of": {"defect": "Si on C's site"}, "method": {"name": "r²SCAN supercell at one k-point, searched from several starting structures in PBEsol, corrected for its size, and set against HSE06's band edges, with the energies of the states that are stable or nearly so from a larger supercell of 280 atoms", "program": "VASP 6.6.1, with our DFT code for the band edges and the permittivity, and pydefect 0.10.1 for the correction", "known_error": "This sort of defect wasn't checked systematically, but donors' levels deeper than 0.1 eV were 0.4 eV from measured ones on average, and anion vacancies' 0.6 eV; formation energies were 0.5 eV off for Schottky and Frenkel pairs, nearly all in halides, and a like calculation of neutral oxygen vacancies was 0.8 eV off; those tests had no larger supercell."}, "notes": ["Charges from +2 to −2 were calculated, in a supercell of 128 atoms whose images lie 10.1 Å apart. There, at one mean-value k-point, away from Γ, VASP relaxed twelve defect structures with PBEsol, and then, with r²SCAN, the best at each charge that the defect held. A relaxation stops, often at its first step in the second functional, once it is predicted to gain under 4 meV more in the first or 8 meV in the second, and that gain is counted. One that runs out of steps may have up to 50 meV left. The size correction (after Kumagai and Oba) uses a static permittivity of 5.8.", "The remaining notes are on the crystal's structure and ground state.", "A real form can lie above another if it is made at high pressure or temperature. DFT can also misrank two forms, as r²SCAN puts rutile above anatase, and hcp Co above bcc.", "The gap in r²SCAN is typically 20 to 30% too narrow, by our tests."], "caution": "Some of these results are doubtful; see the notes after them.", "values": {"host_band_gap_eV": 5.3, "stable_charges": [0], "transition_levels": [], "formation_energy_with_fermi_level_at_valence_band_top_eV": {"0": 5.03}, "formation_energy_with_fermi_level_in_mid_gap_eV": 5.03, "growth_for_these_energies": {"favours_the_defect": "most", "chemical_potentials_from_elements_at_0_K_eV": {"Si": -0.71, "C": 0.11}, "in_equilibrium_with": ["solid SiC from the Materials Project"]}}, "structure": {"origin_choice": 2, "cell": {"a": 3.56}, "sites": [["C", "8a", 0.125, 0.125, 0.125]], "relaxed_in": "r²SCAN", "starting_structure": "a measured one from the Crystallography Open Database"}, "ground_state": {"method": "r²SCAN", "program": "our DFT code", "energy_above_hull_meV_per_atom": 113, "magnetic_order": "none"}, "notes_on_the_results": {"notes": ["Aligned by the mean electrostatic potential, HSE06's valence-band top lies 0.60 eV below r²SCAN's, and its conduction-band bottom 0.38 eV above r²SCAN's, whose gap is 4.32 eV with the supercell's settings. Unless it is said below, a deep level stays put while those edges move, so its depth changes by that edge's shift.", "With r²SCAN, VASP also relaxed the states that are stable or nearly so in a larger supercell, of 280 atoms whose images lie 12.8 Å apart, and corrected them likewise. That changed their energies by −0.12 eV at 0. The results include those changes, while the structures and any other state's energy are the first cell's. Counting from the valence-band top, the first cell alone gave no level in the gap. A still larger cell might move the formation energy by up to as much again, either way.", "The defect is neutral at every Fermi level, with no level in the gap.", "At a charge of 0, it has 4 C at 1.72 Å, where C had 4 C at 1.54 Å.", "This form of C lies 0.11 eV per atom above the element's lowest. Its atoms come from and go to the crystal itself, so that is their chemical potential, in any competing compound too.", "Only the nearest neighbours are listed, so longer bonds may be left out. HSE06 often makes so wide a gap too narrow, by a few tenths of an eV or, in the widest, by over 2 eV, so levels may lie further from one edge or both than is given, and one just inside the true gap may be missed. The edges' error also passes into the formation energies of charged states, and of those with a shallow or localised carrier.", "The remaining notes are on the crystal's structure and ground state.", "Another structure of this formula, a measured one (COD 1200018) in space group R-3m, whose strongest bonds, judged by their lengths, form layers, lies 113 meV per atom below the crystal."]}, "run_times": {"this_property": ["Our DFT code, r²SCAN single point (2 atoms, 9×9×9 k-mesh): 3 s on 4 vCPUs (AMD EPYC).", "Our DFT code, HSE06 single point with band energies (2 atoms, 432 k-points, bands at 2 k-points): 3 s on 16 vCPUs (Intel Xeon).", "Our DFT code, r²SCAN single point with band energies (2 atoms, 12×12×12 k-mesh, bands at 4 k-points): 2 s on 4 vCPUs (AMD EPYC).", "Our DFT code, r²SCAN DFPT Γ-point phonons, permittivity and Born charges with their ground state (2 atoms, 9×9×9 k-mesh, 9×9×9 k-mesh for the density and further k-points of its own for the field's response): 4 s on 4 vCPUs (AMD EPYC).", "pydefect, finite-size charge corrections, 11 runs: 2 to 3 s each on 4 vCPUs (AMD EPYC), summing to 23 s.", "Its runs, timed or not, include those on the perfect crystal, and any on an element, but not those behind its hull of competing phases."]}}